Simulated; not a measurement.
{"formula": "Mn3RhSe6", "space_group": "R3", "property": "surface energy and work function", "of": {"face": "(0 1 -1 2)", "terminations": ["Se, with Se at 0.10 Å and 2 Mn at 0.61 Å beneath it as cut", "2 Se, with MnRh at 0.55 Å beneath it as cut"]}, "method": {"name": "r²SCAN on a slab", "program": "dft", "known_error": "In our r²SCAN tests on four faces of Fe and Ni, work functions were 0.25 to 1.0 eV too low, and Fe's mean surface energy matched measurement; other magnets' are untested."}, "notes": ["The slab was started in the crystal's magnetic order, and no other was tried at the face.", "The surface stress is rough: in our test on one face of a metal, it went from 0.8 to 1.9 N/m with the mesh and the thickness.", "The moments are sizes, for each element's outermost atoms, however deep those lie. Each is within a sphere whose radius is about 0.4 of its atom's shortest bond, so a change in that bond at the face changes the value by that alone.", "The cut breaks 6.8 Mn–Se (2.54 to 2.57 Å) and 2.3 Rh–Se (2.50 Å) bonds per nm², for the two new faces together.", "The slab's two sides differ, so its energy and stress are their means, and any pair of numbers is in the order of the terminations.", "The slab is bare and stoichiometric. A learned potential (PET-OMat) chose its cut and starting positions, from which r²SCAN relaxed it, with its middle held. A reconstruction may have been missed, and no other thickness was tried.", "The remaining notes are on the crystal's structure and ground state.", "Without a U, r²SCAN can turn an insulating sulfide or selenide with moments into a metal, as r²SCAN did GaV₄S₈ in our tests, though most such metals had no gap in HSE06 either.", "r²SCAN can give a metal moments that are too large, or that the real one lacks, and can choose the wrong order."], "caution": "The crystal's structure or ground state is in some doubt; see the notes after the results.", "structure": {"cell": {"a": 6.446, "c": 17.123}, "sites": [["Mn", "3a", 0, 0, 0], ["Mn", "3a", 0, 0, 0.191], ["Mn", "3a", 0, 0, 0.4947], ["Rh", "3a", 0, 0, 0.6854], ["Se", "9b", 0.0074, 0.698, 0.5933], ["Se", "9b", 0.0236, 0.3475, 0.7579]], "relaxed_in": "r²SCAN", "starting_structure": "a calculated one from the Alexandria database", "slab": {"atoms": 30, "thickness_A": 14.0, "surface_cell": {"a": 6.45, "b": 6.81, "gamma": 90.0}}}, "values": {"mean_surface_energy_J_per_m2": 0.45, "work_function_eV": [5.13, 5.17], "mean_tensile_surface_stress_averaged_over_directions_N_per_m": 0.9, "outer_atoms_move_out_from_slab_middle_A": [{"Se": -0.02}, {"Se": -0.01}], "moment_within_spheres_of_topmost_atoms_μB": [{"Mn": 3.96}, {"Mn": 4.05}], "their_moment_within_spheres_in_the_crystal_μB": [{"Mn": 3.9}, {"Mn": 4.04}]}, "ground_state": {"method": "r²SCAN", "program": "dft", "energy_above_hull_meV_per_atom": 69, "magnetic_order": "ferromagnetic"}, "notes_on_the_results": {"notes": ["The remaining notes are on the crystal's structure and ground state.", "The Mn ions lie on a symmetry axis and, by a rough count from the net moment, may have their d level partly filled, and no run started from a Jahn–Teller distortion that alternates from ion to ion. So r²SCAN could have missed a gap that needs such a distortion, or an order of the orbitals or charges."]}, "run_times": {"this_property": ["The learned potential PET-OMat, first guess at the structure, which DFT may not use (10 atoms): 10 s on 4 vCPUs (AMD EPYC).", "The learned potential PET-OMat, screening and relaxations of candidate slabs, 2 runs (at most 96 atoms): 80 s (1 face) and 2.1 min (14 faces) on 16 vCPUs (Intel Xeon).", "r²SCAN relaxation in a fixed cell, 2 runs (36 k-points, spin-polarised, cell with vacuum, 5 steps): 86 s (20 atoms) and 94 s (30 atoms) on 16 vCPUs.", "r²SCAN single point, 4 runs (spin-polarised): from 55 s (10 atoms, 972 k-points) to 3.5 min (10 atoms, 1,008 k-points) on 16 vCPUs, summing to 7.1 min.", "Together these used 3.6 vCPU-hours.", "These runs were for 2 cuts of its faces together."]}}